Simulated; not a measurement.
{"formula": "Zr2NiIr", "space_group": "Amm2", "property": "Mössbauer parameters", "of": {"nucleus": "193Ir"}, "method": {"name": "r²SCAN", "program": "dft", "known_error": "These runs use's own PAW data, which differ from the ground state's."}, "notes": ["Spin–orbit coupling is left out, which can move the gradients at and beside Ir. In our tests it moved some heavy elements' by next to nothing, and Bi's in Bi₂Se₃ by over half."], "caution": "The crystal's structure or ground state is in some doubt; see the notes after the results.", "values": {"sites": {"Ir": {"isomer_shift_mm_per_s": 2.35, "quadrupole_splitting_mm_per_s": 3.71, "Vzz_1e21_V_per_m2": 23.7, "asymmetry": 0.29, "Vzz_axis": "along b"}}}, "structure": {"cell": {"a": 4.188, "b": 3.332, "c": 10.085}, "sites": [["Zr", "2a", 0, 0, 0], ["Zr", "2b", 0.5, 0, 0.282], ["Ni", "2a", 0, 0, 0.7308], ["Ir", "2b", 0.5, 0, 0.5555]], "relaxed_in": "r²SCAN", "starting_structure": "a calculated one from the Alexandria database"}, "ground_state": {"method": "r²SCAN", "program": "dft", "energy_above_hull_meV_per_atom": 16, "magnetic_order": "none"}, "notes_on_the_results": {"notes": ["The parameters are for atoms at rest. Velocities are for the γ ray of 73 keV. The splitting has the sign of eQVzz, for the ground level's tabulated quadrupole moment Q of +751 mb (Stone, IAEA, INDC(NDS)-0833, 2021).", "By Löwdin's projections in the DFT code, Ir's d orbitals hold 8.05 electrons, and dxy + dx²−y² − (dxz + dyz)/2 − dz² is −0.03, with z along the axis of Vzz. These counts move charge from anions to cations, so they compare only between sites with like neighbours, and to about 0.03 electron. A positive imbalance makes Vzz more positive, but uneven p orbitals, which aren't counted, often outweigh it.", "The isomer shift is against Ir metal, from the density at the nucleus by a straight line that is fitted to the measured shifts of 7 sites. So few sites make the known error itself unsure, and five of them are complex ions, which we calculated in salts of our own choice.", "The remaining notes are on the crystal's structure and ground state.", "The crystal lies 16 meV per atom above another structure of this formula, one built by analogy with a form of NiIrGe₂, in space group Pmn2_1."]}, "run_times": {"this_property": ["r²SCAN single point with electric field gradients (4 atoms, 14,592 k-points): 40 s on 16 vCPUs (Intel Xeon).", "r²SCAN single point with electric field gradients on a coarser k-mesh as a check (4 atoms, 5,616 k-points): 1.9 min on 4 vCPUs (Intel Xeon).", "r²SCAN single point (4 atoms, 3,000 k-points): 68 s on 4 vCPUs (Intel Xeon).", "Together these used 23 vCPU-minutes."]}}